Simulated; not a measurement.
{"fragment": "W(CO)", "formula": "WCO", "face": "tetragonal WSi₂(112)", "about": "Part of a network of reactions for the thermal atomic layer deposition of WSi2 on itself. The slab was cut from the crystal at rev-vdW-DF2's lattice (a = 3.226, c = 7.858 Å), and is 8.4 Å thick, with its lowest 57% of atoms held and Si outermost. In rev-vdW-DF2 it had the lowest surface energy of 19 endings of 9 low-index faces that aren't polar, each in its smallest cell, at chemical potentials midway between those of the film's equilibria with its two neighbouring solids. In rev-vdW-DF2's tests of this slab with Cl, CO and an adatom, a finer k-mesh than the energies' moved an energy of adsorption by up to 0.005 eV (0.3%), a wider cell (where the site was the same) by 0.04 eV (2.4%), and more held layers by 0.09 eV (5.5%), where the percentages are of those energies' mean size. Its outer atoms shift off their symmetric places, in patterns that lie within 0.02 eV a cell of one another. The film is taken to be this form of the crystal, though it may grow in another, or be amorphous.", "method": "Plane-wave PAW DFT. rev-vdW-DF2 made the structures and vibrations, from starts that learned potentials proposed, and r²SCAN+rVV10, optB88-vdW and RPBE are single points on those structures. optB88-vdW is close kin to rev-vdW-DF2, so their agreement shows little, and RPBE has no dispersion, so it binds large fragments too weakly. A star marks what is adsorbed. Each fragment is alone in its cell on a clean face, where a film that grows is crowded and rough. Energies are electronic, with no zero-point energy unless they say so. The slab is W24Si60, with its lowest 48 atoms held, in a cell of 1.24 nm² by 25 Å, with a dipole correction. Its k-mesh is 2×2 shifted for structures and 3×3 for energies, which are extrapolated from a Gaussian smearing of 0.2 eV. Each energy had a search for lower electronic states. rev-vdW-DF2's also tested for a magnet, and the other methods have spin only where it found one. Free molecules and solids were relaxed in rev-vdW-DF2 too, in cells and meshes of their own, and each method has one cutoff for them and the slab. Atoms count as bonded within 1.22 times the sum of their covalent radii plus 0.1 Å, and hollows of different stacking aren't told apart. Wavenumbers are with the slab held still, so by the reduced mass the stretch of a bond to one of its atoms is too low, by up to about half where that atom is much the lighter.", "search": "The learned potential PET-MAD relaxed 112 starts, which were made by docking it at random sites. It then tried 64 changes to the lowest. Another learned potential relaxed 144 more starts. DFT relaxed 5 of the proposed structures.", "known_errors": ["Against 9 binding energies of H, O and small molecules on Ru, Rh and Ir, derived from measurements, the mean absolute error was 0.33 eV (29% of the mean size) in rev-vdW-DF2, 0.49 (43%) in r²SCAN+rVV10, 0.33 (29%) in optB88-vdW and 0.29 (25%) in RPBE. In rev-vdW-DF2, all of them were too strong. RPBE's error is mostly that of NH₃ and two alkanes, which it binds too weakly or not at all. In rev-vdW-DF2, 7 differences between them of over 0.2 eV (0.61 on average) were 25% off, and 100% had the right sign. So rev-vdW-DF2 missed our pass mark (0.2 eV and 25%, with differences under 50% off and 85% right in sign). Trends between faces are barely tested. No measured case had a halogen, a precursor or a large ligand, or was on Mo or a compound.", "In all 26 whole reactions that were checked against tabulated enthalpies (of metal halides, carbonyls and RuO₄), all four methods put the way from the gaseous precursor to the film too far uphill, by a mean 1.6 to 1.9 eV a molecule (47% to 57% of the mean size). Their spread doesn't show this error, and how it's shared among the steps is unknown.", "A random 75 early fragments were searched again, about three times as hard and from another seed. In rev-vdW-DF2 that found a state over 0.1 eV lower (3% of a mean formation energy) in 6 of them, by at most 0.8 eV. The larger ones among them had had about 50 to 65 starts on PET-MAD, where later ones have 112."], "first_starts_that_became_something_else_on_PET-MAD": {"WC* + O*": 1}, "formation_energy_eV": {"reaction": "W(solid) + CH4(g) + H2O(g) → W(CO)* + 3 H2(g)", "rev-vdW-DF2": 2.03, "r²SCAN+rVV10": 2.25, "optB88-vdW": 1.94, "RPBE": 2.15, "range": "0.31 eV, 15% of their mean size (0.31 eV without RPBE)", "signs": "agree"}, "in_rev-vdW-DF2": {"bonded": "W to 5 Si and 2 W", "bonds_to_the_slab_Å": {"W1–Si(s)": [2.46, 2.46, 2.52, 2.56, 2.59], "W1–W(s)": [3.22, 3.25]}, "own_bonds_Å": {"W1–C2": 2.02, "C2–O3": 1.16}, "bader_charge_e": -0.08, "bader_charges_e": {"W1": 0.31, "C2": 0.7, "O3": -1.1}, "work_function_eV": {"clean": 4.63, "with_it": 4.77}, "d_band_centre_of_the_bonded_atoms_when_clean_eV": -0.31, "largest_move_of_a_slab_atom_Å": 0.29, "wavenumbers_cm-1": "37 53 114 122 160 398 413 436 1921", "structure_Å": "W1 0.00 0.00 0.71; C2 -0.90 -0.81 2.32; O3 -1.44 -1.30 3.24; Si(s) 0.06 0.10 -1.85; W(s) 2.51 -0.67 -1.20; W(s) -0.72 2.54 -1.20; Si(s) -1.56 -1.55 -0.52; Si(s) 1.66 1.66 -0.39; Si(s) 0.85 -2.22 0.07; Si(s) -2.21 0.86 0.06"}, "run_times": ["a search for a fragment's poses with the learned potential PET-MAD (87 atoms): 491 s on 16 vCPUs (AMD EPYC).", "relaxations with a learned potential, and not DFT (87 atoms): 10 s on one shared H100.", "rev-vdW-DF2 relaxation of a slab, 6 runs (84 to 87 atoms): 26 to 233 s each on 16 vCPUs (AMD EPYC).", "rev-vdW-DF2 single point on a slab, with a search for lower electronic states, 3 runs (84 to 87 atoms): 16 to 302 s each on 16 vCPUs (AMD EPYC).", "r²SCAN+rVV10 single point on a slab, with a search for lower electronic states, 2 runs (84 to 87 atoms): 82 to 162 s each on 16 vCPUs (AMD EPYC).", "optB88-vdW single point on a slab, with a search for lower electronic states, 2 runs (84 to 87 atoms): 29 to 62 s each on 16 vCPUs (AMD EPYC).", "RPBE single point on a slab, with a search for lower electronic states, 2 runs (84 to 87 atoms): 19 to 47 s each on 16 vCPUs (AMD EPYC).", "rev-vdW-DF2 force constants of an adsorbate by finite differences in the DFT code (87 atoms): 274 s on 16 vCPUs (AMD EPYC)."]}